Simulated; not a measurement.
{"formula": "Hg2C2S3I4", "space_group": "P2_1/c", "property": "relaxed structure and formation energy", "method": {"name": "r²SCAN+rVV10", "program": "dft", "known_error": "On crystals of molecules or chains in our tests, it missed measured formation enthalpies by 0.07 eV per atom and volumes by 3% on average. Its competing phases and elements may have used any of our builds. Put on one zero, their energies agreed within 0.13 meV per atom in nine of ten, but about one magnetic run in fifty ended in another state."}, "notes": ["A learned potential took the relaxation's first steps, and DFT finished it. No distortion of lower symmetry was looked for, except any that an order of spins or orbitals brings, so the crystal may be unstable against one.", "The values with spin–orbit coupling rest on a further run, with no atom moved. All the others leave it out.", "The hull is built from a list of measured and predicted phases of these elements, in the same method. Most of those were relaxed by a learned potential and then loosely by DFT, which in a few left the potential's cell as it was.", "A label such as Hg1 counts that element's sites, in the structure's order.", "Our list of phases has no other structure of this formula, so none was compared.", "The gap in r²SCAN+rVV10 is typically 20 to 30% too narrow, by our tests.", "With spin–orbit coupling a gap in r²SCAN+rVV10 is usually too narrow, so it needn't be nearer the real one than the gap without."], "caution": "Some of these results are doubtful; see the notes after them.", "values": {"formation_energy_eV_per_atom": -0.044, "energy_above_hull_meV_per_atom": 137, "cohesive_energy_eV_per_atom": 2.95, "band_gap_eV": 1.95, "gap_is_direct": true, "least_direct_gap_eV": 1.95, "density_g_per_cm3": 5.28, "volume_Å3_per_atom": 29.43, "magnetic_order": "none", "formation_energy_with_spin_orbit_eV_per_atom": -0.042, "band_gap_with_spin_orbit_eV": 1.79, "least_direct_gap_with_spin_orbit_eV": 1.79, "dimensions_of_bonding": 1, "is_polar": false, "nearest_neighbours_Å": {"C–C": 1.37, "C–S": 1.67, "Hg–I": 2.68, "Hg–S": 2.68}, "neighbours": {"Hg1": "1 S at 2.68 Å and 4 I (2 at 2.68 to 2.71 and 2 at 3.41 to 3.55 Å)", "Hg2": "4 I (2 at 2.70 to 2.71 and 2 at 3.10 to 3.17 Å, the nearest two 155° apart) [HgI₄, with angles of 82 to 155°; 2 more I at 3.63 to 3.70 Å]", "C1": "3 S (1 at 1.67, 1 at 1.72 and 1 at 1.73 Å)", "C2": "1 C at 1.37 Å and 2 S at 1.72 Å", "S1": "1 C at 1.67 Å and 1 Hg at 2.68 Å (C–S–Hg 107°)", "S2 and S3": "2 C at 1.72 to 1.73 Å (96° apart)", "I1": "3 Hg (1 at 2.70, 1 at 3.41 and 1 at 3.55 Å)", "I2 and I4": "2 Hg (1 at 2.71 and 1 at 3.10 to 3.17 Å) (88 to 105° apart)", "I3": "1 Hg at 2.68 Å"}, "shortest_distances_of_other_pairs_Å": {"Hg–C": 3.55}, "lowest_mixture_of_other_formulas": [{"formula": "HgI2", "space_group": "Cmc2_1", "share_of_atoms": 0.545, "formation_energy_eV_per_atom": -0.332, "structure_is_from": "the Materials Project"}, {"formula": "S", "share_of_atoms": 0.273}, {"formula": "C", "share_of_atoms": 0.182}], "energy_above_that_mixture_meV_per_atom": 137}, "measured": ["The calculation began from the structure of COD 2229368 (doi:10.1107/S1600536811006556).", "Measured: volume 29.33 Å³/atom (173 K, diffraction)."], "structure": {"cell": {"a": 8.593, "b": 11.234, "c": 13.418, "beta": 91.59}, "sites": [["Hg", "4e", 0.0124, 0.2268, 0.3354], ["Hg", "4e", 0.2687, 0.0308, 0.014], ["C", "4e", 0.2555, 0.5052, 0.0914], ["C", "4e", 0.4752, 0.5472, 0.9717], ["S", "4e", 0.0895, 0.5022, 0.1533], ["S", "4e", 0.2942, 0.6036, 0.9966], ["S", "4e", 0.4012, 0.0965, 0.6182], ["I", "4e", 0.0404, 0.1754, 0.0758], ["I", "4e", 0.2463, 0.6402, 0.701], ["I", "4e", 0.3242, 0.2247, 0.3419], ["I", "4e", 0.4202, 0.6037, 0.3798]], "relaxed_in": "r²SCAN+rVV10", "before_relaxation": {"source": "a measured one from the Crystallography Open Database", "space_group": "P2_1/c", "cell": {"a": 8.55, "b": 11.216, "c": 13.463, "beta": 91.34}, "sites": [["Hg", "4e", 0.0163, 0.2296, 0.3336], ["Hg", "4e", 0.2738, 0.0303, 0.0217], ["C", "4e", 0.2561, 0.5058, 0.0924], ["C", "4e", 0.4737, 0.5458, 0.9712], ["S", "4e", 0.0877, 0.5032, 0.1535], ["S", "4e", 0.2924, 0.6027, 0.9967], ["S", "4e", 0.4013, 0.0957, 0.6185], ["I", "4e", 0.0434, 0.1733, 0.0744], ["I", "4e", 0.244, 0.6447, 0.7019], ["I", "4e", 0.3236, 0.2213, 0.3399], ["I", "4e", 0.4144, 0.6012, 0.3834]]}}, "notes_on_the_results": {"notes": ["Through its 1 S and 4 I, Hg1 shares corners with 5 Hg (Hg–I–Hg 86 to 151°). Through its 4 I, Hg2 shares an edge with 1 Hg, and corners with 3 Hg (Hg–I–Hg 86 to 118°). That count leaves out C.", "The strongest bonds, judged by their lengths, form chains, and the shortest contact between those is Hg–I at 3.41 Å.", "The formation energy is relative to solid Hg, graphite, orthorhombic S₈ and solid I₂.", "The relaxed crystal is itself among the listed phases, and the Materials Project or the COD lists a sample in its space group.", "No moments survive from a start with parallel spins.", "The band gap is direct, at Γ.", "Its band edges weren't searched for again with spin–orbit coupling, so its gap with that may be too wide."]}, "run_times": {"relaxation_and_ground_state": ["The learned potential PET-MAD, first guess at the structure, which DFT may not use (44 atoms): 11 s on 4 vCPUs (Intel Xeon).", "r²SCAN+rVV10 single point, 2 runs (44 atoms): 8 s (6 k-points) and 20 s (8 k-points, spin-polarised) on 16 vCPUs (AMD EPYC).", "r²SCAN+rVV10 relaxation, 2 runs (44 atoms): 25 s (36 k-points, 2 steps) and 31 s (8 k-points, 9 steps) on 16 vCPUs (AMD EPYC).", "r²SCAN+rVV10 single point with band energies, 2 runs (44 atoms, 12 k-points): 16 s (bands at 5 k-points) and 39 s (bands at 56 k-points) on 16 vCPUs.", "r²SCAN+rVV10+SOC single point with band energies (44 atoms, 6 k-points, bands at 11 k-points): 50 s on 16 vCPUs (AMD EPYC).", "Together these used 51 vCPU-minutes."]}}